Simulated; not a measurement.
{"formula": "NbB", "space_group": "Cmcm", "property": "relaxed structure and ground state", "method": {"name": "optB88-vdW", "program": "VASP 6.6.1", "in_general": "The crystal is relaxed with density functional theory in VASP, a plane-wave PAW code, using optB88-vdW, a nonlocal van der Waals functional, with spin. DFT starts from a learned potential's guess (PET-MAD or PET-OMat) where that lies near the starting structure, and from the starting structure too where the guess goes far. A few collinear magnetic orders are tried wherever a moment survives, and the relaxation keeps the starting symmetry unless such an order lowers it. All this is at 0 K, for perfectly ordered crystals, without zero-point energy, spin–orbit coupling or a Hubbard U. VASP gives the energies, forces and stresses, and our own optimiser moves the atoms and the cell, with the stress corrected for the finite cutoff."}, "values": {"volume_Å3_per_atom": 11.51, "density_g_per_cm3": 7.48, "formation_energy_eV_per_atom": -0.751, "band_gap_eV": 0.0, "magnetic_order": "none"}, "structure": {"cell": {"a": 3.314, "b": 8.764, "c": 3.171}, "sites": [["Nb", "4c", 0, 0.1457, 0.25], ["B", "4c", 0, 0.4417, 0.25]], "relaxed_in": "optB88-vdW", "starting_structure": "a measured one from the Crystallography Open Database", "before_relaxation": {"space_group": "Cmcm", "cell": {"a": 3.298, "b": 8.724, "c": 3.166}, "sites": [["Nb", "4c", 0, 0.146, 0.25], ["B", "4c", 0, 0.444, 0.25]]}}, "measured": ["Measured at an unlisted temperature: a = 3.298 Å, b = 8.724 Å and c = 3.166 Å (Acta Chemica Scandinavica, 1950; COD 1511254). The relaxed volume is 1.1% larger. In the measured cell, the relaxed fractional coordinates put every atom within 0.02 Å of its measured place."], "notes_on_the_results": {"notes": ["Relaxed NbB: space group Cmcm, 4 atoms in the primitive cell, 11.51 Å³ per atom, 7.48 g/cm³", "Neighbours: Nb has 7 B (4 at 2.42, 2 at 2.44 and 1 at 2.59 Å) and 10 Nb at 2.93 to 3.31 Å. B has 2 B at 1.89 Å (114° apart) and 7 Nb (4 at 2.42, 2 at 2.44 and 1 at 2.59 Å).", "Formation energy: −0.751 eV per atom, from bcc Nb (space group Im-3m) and α-rhombohedral B (space group R-3m).", "Magnetism: no moments. No lower state came from starting with parallel spins.", "Band gap (optB88-vdW): none, so it is a metal. Its electrons could fill whole bands, but these overlap the next by at least 1.67 eV. The density of states at the Fermi level, averaged over about 0.1 eV, is 0.25 per eV per atom."]}, "run_times": {"this_calculation": ["VASP, optB88-vdW single point, 3 runs (4 atoms, light settings): from 20 s (120 k-points, spin-polarised) to 37 s (480 k-points, spin-polarised) on 16 vCPUs, summing to 78 s.", "The learned potential PET-OMat, finite-difference Hessian to precondition DFT's relaxation, 2 runs (4 atoms): 5 s each on 4 vCPUs (AMD EPYC).", "VASP, optB88-vdW relaxation, 2 runs (4 atoms): 80 s (400 k-points, 3 steps) and 2.9 min (2,304 k-points, 4 steps) on 16 vCPUs (AMD EPYC).", "VASP, optB88-vdW single point with band energies (4 atoms, 864 k-points, bands at 375 k-points): 28 s on 16 vCPUs (AMD EPYC).", "Together these used 96 vCPU-minutes."]}}